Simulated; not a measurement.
{"formula": "Ge", "crystal": "Ge", "space_group": "Fd-3m", "property": "how much a point defect lowers the lattice thermal conductivity", "of": {"defect": "Mn on Ge's site", "site": "8a (0.125, 0.125, 0.125)", "charge": -1, "unpaired_electrons": 4, "masses_amu": {"Mn": 54.9, "Ge": 72.6}, "1e20_per_cm3_as_percent_of_the_atoms": 0.23}, "method": {"programs": "VASP 6.6.1, with our own scripts for the relaxations and force constants", "steps": ["The defect's spin and starting structure were taken from a separate search of ours in VASP, among several structures.", "The aim was to relax it in r²SCAN in supercells of 64 and 216 sites, and in HSE06 and PBEsol in 64, in a uniform background charge, and to take its force constants from moving the nearby atoms by ±0.02 Å, for its scattering of phonons. The runs have a cutoff of 420 eV and one k-point, away from Γ, but for r²SCAN's relaxation in the small supercell, which has 4 symmetric ones."], "sites_in_the_supercells": {"small": 64, "large": 216}}, "no_result": "Relaxed in r²SCAN, in the small supercell with 4 symmetric k-points, its highest filled level lies only 0.04 eV below the lowest empty one of that spin. Its vibrations would then mix those levels, which force constants don't describe.", "structure": {"host": {"cell_in_Å": {"r²SCAN": {"a": 5.68}, "HSE06": {"a": 5.675}, "PBEsol": {"a": 5.701}}, "sites_in_r²SCAN": [["Ge", "8a", 0.125, 0.125, 0.125]], "origin_choice": 2, "starting_structure": "a measured one from the Crystallography Open Database"}}, "notes": ["VASP prints its BRMIX warning once in a charged cell's first, rough run, since that starts from neutral atoms' density. That one is harmless."], "run_times": ["r²SCAN relaxation in VASP (64 atoms): 1,168 s on 32 vCPUs (Intel Xeon)."]}